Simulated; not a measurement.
{"formula": "PbEu3I8", "space_group": "P3m1", "property": "Bader charges", "method": {"name": "r²SCAN+rVV10, with Bader's analysis of the density", "program": "our DFT code", "known_error": "In our tests on over 100 crystals, our DFT code's and VASP's mean charges of an element differed by 0.01 e in the median, and by about 0.3 e at most, in perchlorates, where our DFT code's match a calculation with all the electrons."}, "notes": ["Sites are numbered by element in the order of the structure's list, and are given only where an element's atoms differ by 0.05 e or more.", "A Bader charge is not an oxidation state: in a salt it's usually smaller, and in an alloy it also counts how the atoms share the space.", "Our own script averages the atoms' charges, and gives any maximum of the density on a bond between two like atoms of a non-metal or metalloid to those atoms.", "The values leave out spin–orbit coupling.", "The remaining notes are on the crystal's structure and ground state.", "r²SCAN can make the volume of a compound of divalent Eu 5% too small.", "r²SCAN puts europium's filled 4f states too high, so the real gap may be much wider than r²SCAN's.", "With spin–orbit coupling a gap in r²SCAN+rVV10 is usually too narrow, so it needn't be nearer the real one than the gap without.", "r²SCAN+rVV10 can choose the wrong magnetic order, or give one to a crystal that really has none."], "caution": "The crystal's structure or ground state is in some doubt; see the notes after the results.", "structure": {"cell": {"a": 4.623, "c": 28.025}, "sites": [["Pb", "1a", 0, 0, 0], ["Eu", "1a", 0, 0, 0.2494], ["Eu", "1b", "1/3", "2/3", 0.5], ["Eu", "1b", "1/3", "2/3", 0.7502], ["I", "1a", 0, 0, 0.4348], ["I", "1a", 0, 0, 0.6849], ["I", "1b", "1/3", "2/3", 0.1842], ["I", "1b", "1/3", "2/3", 0.9341], ["I", "1c", "2/3", "1/3", 0.0658], ["I", "1c", "2/3", "1/3", 0.3146], ["I", "1c", "2/3", "1/3", 0.5652], ["I", "1c", "2/3", "1/3", 0.8154]], "relaxed_in": "r²SCAN+rVV10", "starting_structure": "a calculated one from the Open Quantum Materials Database"}, "values": {"mean_charges_e": {"Pb": 1.01, "Eu": 1.46, "I": -0.67}, "charges_of_unlike_sites_e": {"I1": -0.73, "I2": -0.73, "I3": -0.73, "I4": -0.5, "I5": -0.5, "I6": -0.73, "I7": -0.73, "I8": -0.73}, "mean_basin_volumes_Å3": {"Pb": 27.1, "Eu": 22.1, "I": 52.5}}, "ground_state": {"method": "r²SCAN+rVV10", "program": "our DFT code", "energy_above_hull_meV_per_atom": 8, "magnetic_order": "ferromagnetic", "kind_of_order_is_decided_in_this_method": false}, "notes_on_the_results": {"notes": ["The remaining notes are on the crystal's structure and ground state.", "The magnetic order is undecided, since the lowest states are too close to rank with confidence."]}, "run_times": {"this_property": ["Our DFT code, r²SCAN+rVV10 single point with Bader charges (12 atoms, 128 k-points, spin-polarised): 2.1 min on 16 vCPUs (Intel Xeon)."]}}